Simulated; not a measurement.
{"material": "amorphous SiO₂/largely crystalline HfO₂ with an oxide layer of 50% Ag and 50% Ge", "family": "dipole layers between amorphous silica and largely crystalline hafnia", "design": {"dopant": "Ag", "codopant": "Ge", "share": 50}, "added_cations_1e14_per_cm2": {"Ag": 3.63, "Ge": 3.63}, "method": "Learned potentials made this structure. NEP89 quenched the two films, and PET-MAD relaxed them, and then, with every mass set to 25 u, melted the middle of the stack at 5000 K, held it at 3200 K for 4.5 ps, cooled it to 1400 K in 9 ps and then to 100 K, and relaxed it. r²SCAN at 500 eV (PAW, Γ point, dipole correction) then relaxed it for up to 12 steps, towards 0.12 eV/Å. Atoms tagged 0 stayed where the potentials put them, and those tagged 2 moved as one body. The undoped stacks' and crystalline oxides' values were calculated beforehand in the DFT code, with the same PAW files. A threshold shift is the vacuum step of a blank, which is the same stack with a layer of HfO₂, less this stack's.", "check_against_measurements": "This method missed its check: for six elements, differences between mean shifts were 0.32 V off, where 0.25 was allowed and predicting no change gives 0.44. That supports a large change's direction, and not its size. The other quantities are unchecked. No measured shift was compared for Ag. No measured shift was compared for Ge.", "limits": "There is no silicon channel, gate metal or fixed charge, and the layer was put at the interface by hand. The potentials have no explicit long-range electrostatics. PET-MAD's energies favour large dipoles more than r²SCAN's do, so it probably exaggerates differences between layers. The slab's free faces can set its gap. The melt's height is fixed by an assumed volume for each oxide, which the added thickness mostly repeats.", "note": "This is one small glass. Its step scatters from glass to glass by 0.6 to 1.2 V, depending on the layer, so only the mean of many is a prediction. A state's shares are as the DFT code divides it among the atoms, and another division would give other shares.", "zero_of_the_shifts": "The blank only adds HfO₂ to HfO₂, which should shift nothing, yet its vacuum step lies 0.26 ± 0.05 V from that of the stack with no layer, for an unknown cause. So the zero of these shifts is unsure by about that much, and those from the blank were mostly more negative than the measured ones.", "threshold_shift_of_all_cells_V": {"mean": -0.768, "standard_error": 0.079, "cells": 123, "mean_from_the_stack_with_no_layer": -0.512}, "r2SCAN": {"vacuum_step_hafnia_less_silica_eV": -0.58, "slab_gap_eV": 2.552, "highest_filled_state_shares": {"O": 0.82, "Si": 0.0, "Hf": 0.04, "Ag": 0.13, "Ge": 0.0}, "lowest_empty_state_shares": {"O": 0.43, "Si": 0.01, "Hf": 0.05, "Ag": 0.48, "Ge": 0.03}, "threshold_shift_V": -1.245, "largest_force_left_eV_per_angstrom": 0.091, "dopants": {"Ag": {"effective_coordination_number": 3.63, "oxygen_bond_angstrom": 2.376, "share_of_its_oxygens_on_Si": 0.23, "share_of_its_oxygens_on_Hf": 0.77}, "Ge": {"effective_coordination_number": 4.11, "oxygen_bond_angstrom": 1.768, "share_of_its_oxygens_on_Si": 0.31, "share_of_its_oxygens_on_Hf": 0.62}}, "Si_O_Si_bridges": 45, "oxygens_on_one_Si": 6, "O_O_bonds": 0}, "structure_from_the_learned_potentials": {"cell_angstrom": [10.5, 10.5, 29.0], "elements": "O Si O O O O O O Si Si O O O Si O O O Si O O Si O O O Si Si O Si Si Si Si O O O O O O Si Si O Si O Si O O O O O Si Si O O O Si O O O Si O O Si O Si O O Si Si O O O O O Hf O O O Hf O O O O O O O O O Hf O Hf O O O O O O O Hf O O O O O Hf O Hf O O O Hf O Hf Hf Hf O O O Hf O Hf Hf O O O Hf Hf O Hf O Hf O O Hf O O O Hf O Hf Hf Hf O Hf O O Ag O O O O Ge Ge O O Ge O Ge O O Ag O Ag Ag", "tags": "110000110001111101010001101100011000100010010101110001001001010101101000212111222211222212122122111221111212222212121111211221222122111112122111111111111111111111", "positions_angstrom": [[9.607, 3.886, 12.245], [0.776, 1.15, 9.522], [7.84, 9.416, 5.92], [8.157, 5.403, 7.709], [1.144, 0.239, 6.166], [3.814, 4.537, 5.907], [6.754, 8.936, 10.6], [6.406, 0.913, 10.073], [5.002, 1.686, 6.442], [2.759, 5.348, 6.87], [5.724, 2.92, 5.696], [5.098, 1.904, 12.843], [4.25, 9.71, 10.044], [4.619, 0.378, 13.23], [7.892, 5.814, 11.738], [1.73, 0.189, 10.413], [7.448, 3.324, 9.217], [9.416, 5.317, 11.481], [1.737, 1.59, 8.288], [3.336, 10.349, 12.392], [8.158, 5.497, 6.081], [0.932, 2.723, 5.968], [3.029, 6.828, 6.288], [9.485, 5.055, 9.906], [0.54, 8.002, 11.535], [9.995, 9.21, 8.972], [9.979, 8.487, 10.399], [10.284, 2.398, 12.075], [6.322, 9.556, 6.486], [4.019, 7.942, 6.904], [8.679, 4.283, 8.759], [5.506, 5.841, 10.214], [0.028, 6.464, 11.883], [1.177, 5.092, 6.768], [6.14, 9.698, 8.104], [0.122, 8.522, 5.924], [1.479, 4.933, 14.431], [4.744, 5.787, 8.766], [5.435, 4.437, 6.151], [9.903, 0.354, 9.022], [6.263, 5.862, 11.679], [5.652, 0.36, 5.825], [0.051, 3.935, 6.546], [5.707, 4.553, 12.472], [9.838, 3.474, 7.941], [5.031, 3.063, 10.435], [8.956, 8.503, 7.96], [3.253, 3.691, 12.517], [2.887, 9.714, 10.961], [6.103, 2.359, 9.394], [4.578, 7.365, 8.34], [5.369, 8.294, 6.072], [9.338, 4.465, 5.592], [6.736, 8.754, 12.215], [8.583, 6.984, 5.681], [2.973, 9.179, 6.813], [0.282, 2.327, 10.524], [1.333, 9.26, 6.77], [5.412, 1.902, 7.987], [2.663, 2.564, 15.285], [9.041, 8.372, 6.338], [5.839, 9.896, 12.893], [1.845, 1.586, 6.669], [6.033, 7.284, 12.474], [5.596, 4.886, 7.713], [4.753, 3.286, 12.045], [5.846, 9.928, 9.674], [3.397, 1.702, 6.259], [2.123, 8.24, 11.108], [3.217, 5.222, 8.452], [0.969, 8.95, 8.327], [6.674, 5.241, 5.452], [6.464, 7.776, 23.122], [9.193, 5.991, 19.946], [10.42, 6.037, 23.495], [2.499, 9.164, 16.245], [9.671, 7.819, 19.117], [0.976, 8.372, 18.434], [2.362, 9.533, 23.542], [5.167, 9.525, 23.491], [2.68, 4.278, 21.718], [10.461, 4.289, 21.532], [3.806, 9.079, 19.829], [9.326, 9.008, 17.314], [2.362, 6.027, 23.536], [7.936, 0.779, 21.731], [6.462, 0.776, 23.118], [7.608, 9.53, 23.548], [10.312, 4.419, 19.091], [10.467, 0.78, 21.535], [6.324, 5.852, 18.772], [10.412, 2.54, 23.486], [2.686, 0.778, 21.727], [3.793, 0.919, 17.729], [5.217, 7.77, 21.533], [7.939, 7.783, 21.737], [0.518, 9.335, 16.299], [1.443, 5.605, 19.3], [4.587, 8.039, 17.705], [5.21, 4.275, 21.525], [2.356, 2.532, 23.537], [0.972, 2.317, 13.157], [5.184, 1.111, 19.376], [9.385, 9.704, 19.88], [2.055, 2.376, 17.208], [10.469, 7.794, 21.542], [8.334, 4.006, 18.028], [7.933, 4.284, 21.725], [3.8, 6.027, 22.009], [7.603, 2.529, 23.537], [9.051, 6.033, 22.021], [1.213, 4.282, 23.115], [0.946, 5.761, 16.16], [5.216, 0.772, 21.53], [8.805, 1.097, 18.067], [5.165, 6.021, 23.487], [5.679, 7.782, 19.427], [0.92, 0.684, 17.601], [2.752, 7.53, 18.658], [7.591, 9.924, 17.71], [5.161, 2.528, 23.484], [7.181, 5.683, 16.095], [0.27, 7.51, 15.453], [1.218, 7.783, 23.125], [1.213, 0.782, 23.12], [3.909, 6.184, 19.808], [3.802, 9.528, 22.014], [7.608, 6.026, 23.546], [9.046, 2.533, 22.012], [7.618, 7.897, 18.561], [10.418, 9.541, 23.506], [3.797, 2.529, 22.007], [3.853, 2.512, 19.974], [1.346, 2.826, 19.243], [6.637, 2.377, 19.946], [4.256, 9.872, 16.572], [9.335, 2.616, 19.858], [6.458, 4.277, 23.113], [10.416, 0.941, 19.357], [9.055, 9.533, 22.026], [2.687, 7.781, 21.73], [3.033, 4.303, 19.466], [9.937, 10.35, 14.919], [9.622, 6.113, 17.587], [6.334, 7.583, 15.715], [6.268, 9.835, 19.247], [0.628, 3.906, 17.089], [2.555, 6.401, 16.992], [9.335, 1.078, 12.374], [7.723, 2.454, 18.614], [7.78, 5.757, 17.777], [0.379, 9.027, 12.774], [8.202, 8.904, 12.941], [9.556, 10.064, 13.267], [3.48, 3.785, 17.639], [2.12, 3.428, 13.861], [6.431, 1.554, 17.611], [4.334, 0.335, 14.8], [5.048, 5.036, 16.747], [6.323, 9.635, 16.234], [8.772, 7.007, 14.646], [5.136, 2.363, 15.867]]}, "structure_after_r2SCAN": {"cell_angstrom": [10.5, 10.5, 29.0], "elements": "O Si O O O O O O Si Si O O O Si O O O Si O O Si O O O Si Si O Si Si Si Si O O O O O O Si Si O Si O Si O O O O O Si Si O O O Si O O O Si O O Si O Si O O Si Si O O O O O Hf O O O Hf O O O O O O O O O Hf O Hf O O O O O O O Hf O O O O O Hf O Hf O O O Hf O Hf Hf Hf O O O Hf O Hf Hf O O O Hf Hf O Hf O Hf O O Hf O O O Hf O Hf Hf Hf O Hf O O Ag O O O O Ge Ge O O Ge O Ge O O Ag O Ag Ag", "tags": "110000110001111101010001101100011000100010010101110001001001010101101000212111222211222212122122111221111212222212121111211221222122111112122111111111111111111111", "positions_angstrom": [[9.56, 3.893, 12.21], [0.762, 1.163, 9.512], [7.84, 9.416, 5.92], [8.157, 5.403, 7.709], [1.144, 0.239, 6.166], [3.814, 4.537, 5.907], [6.704, 8.921, 10.583], [6.409, 0.905, 10.064], [5.002, 1.686, 6.442], [2.759, 5.348, 6.87], [5.724, 2.92, 5.696], [5.005, 1.923, 12.841], [4.215, 9.733, 10.0], [4.551, 0.379, 13.223], [7.855, 5.817, 11.711], [1.697, 0.197, 10.402], [7.448, 3.324, 9.217], [9.384, 5.333, 11.47], [1.737, 1.59, 8.288], [3.297, 10.341, 12.353], [8.158, 5.497, 6.081], [0.932, 2.723, 5.968], [3.029, 6.828, 6.288], [9.475, 5.075, 9.894], [0.521, 8.011, 11.515], [9.995, 9.21, 8.972], [9.952, 8.466, 10.376], [10.229, 2.41, 12.007], [6.322, 9.556, 6.486], [4.019, 7.942, 6.904], [8.679, 4.283, 8.759], [5.487, 5.842, 10.215], [-0.014, 6.484, 11.881], [1.177, 5.092, 6.768], [6.14, 9.698, 8.104], [0.122, 8.522, 5.924], [1.383, 4.988, 14.116], [4.744, 5.787, 8.766], [5.435, 4.437, 6.151], [9.903, 0.354, 9.022], [6.231, 5.868, 11.686], [5.652, 0.36, 5.825], [0.051, 3.935, 6.546], [5.663, 4.554, 12.463], [9.838, 3.474, 7.941], [5.044, 3.062, 10.401], [8.956, 8.503, 7.96], [3.193, 3.718, 12.301], [2.857, 9.712, 10.932], [6.114, 2.35, 9.386], [4.578, 7.365, 8.34], [5.369, 8.294, 6.072], [9.338, 4.465, 5.592], [6.696, 8.78, 12.201], [8.583, 6.984, 5.681], [2.973, 9.179, 6.813], [0.25, 2.366, 10.462], [1.333, 9.26, 6.77], [5.412, 1.902, 7.987], [2.715, 2.688, 15.061], [9.041, 8.372, 6.338], [5.8, 9.924, 12.857], [1.845, 1.586, 6.669], [6.007, 7.298, 12.47], [5.596, 4.886, 7.713], [4.721, 3.288, 11.993], [5.819, 9.931, 9.666], [3.397, 1.702, 6.259], [2.101, 8.235, 11.073], [3.217, 5.222, 8.452], [0.969, 8.95, 8.327], [6.674, 5.241, 5.452], [6.457, 7.916, 22.824], [9.196, 6.07, 19.649], [10.414, 6.177, 23.197], [2.573, 9.135, 16.49], [9.546, 7.914, 18.864], [0.853, 8.37, 18.148], [2.356, 9.674, 23.244], [5.16, 9.665, 23.194], [2.674, 4.418, 21.42], [10.455, 4.429, 21.234], [3.695, 9.061, 19.408], [9.25, 9.023, 17.009], [2.356, 6.168, 23.238], [7.93, 0.919, 21.433], [6.456, 0.917, 22.82], [7.602, 9.67, 23.25], [10.311, 4.526, 18.792], [10.461, 0.92, 21.237], [6.427, 5.985, 18.203], [10.406, 2.681, 23.188], [2.68, 0.918, 21.429], [3.777, 1.125, 17.493], [5.211, 7.91, 21.236], [7.933, 7.923, 21.44], [0.54, 9.378, 16.19], [1.438, 5.71, 18.933], [4.685, 7.96, 17.318], [5.203, 4.415, 21.228], [2.35, 2.673, 23.239], [0.94, 2.296, 13.052], [5.189, 1.379, 19.064], [9.423, 9.841, 19.605], [2.082, 2.453, 16.989], [10.463, 7.934, 21.244], [8.399, 4.018, 17.582], [7.927, 4.424, 21.427], [3.794, 6.168, 21.711], [7.597, 2.67, 23.239], [9.045, 6.173, 21.724], [1.206, 4.422, 22.817], [0.945, 5.814, 15.863], [5.209, 0.912, 21.233], [8.818, 1.172, 17.787], [5.159, 6.161, 23.189], [5.626, 7.83, 19.083], [0.933, 0.747, 17.361], [2.713, 7.689, 18.212], [7.572, 10.038, 17.409], [5.155, 2.668, 23.186], [7.262, 5.678, 15.497], [0.396, 7.633, 15.206], [1.212, 7.923, 22.827], [1.207, 0.922, 22.822], [3.953, 6.306, 19.458], [3.796, 9.669, 21.716], [7.602, 6.166, 23.248], [9.04, 2.674, 21.714], [7.541, 8.237, 18.528], [10.412, 9.681, 23.208], [3.79, 2.669, 21.71], [3.825, 2.675, 19.698], [1.323, 2.918, 18.964], [6.67, 2.58, 19.621], [4.373, 9.938, 16.58], [9.307, 2.749, 19.55], [6.452, 4.418, 22.816], [10.428, 1.07, 19.092], [9.049, 9.674, 21.728], [2.681, 7.921, 21.432], [3.046, 4.476, 19.165], [9.946, 10.459, 14.819], [9.542, 6.215, 17.235], [6.416, 7.653, 15.329], [5.891, 10.004, 18.63], [0.632, 3.999, 16.808], [2.624, 6.366, 16.598], [9.269, 1.103, 12.272], [7.759, 2.541, 18.282], [7.796, 5.66, 17.177], [0.349, 9.084, 12.703], [8.175, 8.95, 12.884], [9.524, 10.117, 13.2], [3.5, 3.873, 17.387], [2.076, 3.476, 13.652], [6.444, 1.727, 17.273], [4.194, 0.281, 14.767], [4.803, 5.526, 16.305], [6.374, 9.692, 15.91], [8.919, 7.004, 14.41], [5.091, 2.663, 15.662]]}, "run_times": ["melt and quench of 2 cells with the learned potential PET-MAD, 64 runs (162 atoms): 2,078 to 6,622 s each on 4 vCPUs (AMD EPYC, Intel Xeon).", "r²SCAN relaxation, 127 runs (162 atoms): 109 to 910 s each on 16 vCPUs (AMD EPYC, Intel Xeon).", "HSE06 single point, 3 runs (162 atoms): 580 to 706 s each on 16 vCPUs (AMD EPYC)."]}